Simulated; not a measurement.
{"formula": "Ag2Zn2F7", "space_group": "Fd-3m", "property": "magnetic ordering temperature, exchange couplings and magnons", "method": {"name": "r²SCAN linear response, with a classical Monte Carlo", "program": "The DFT code and UppASD 6.0.2"}, "notes": ["These values belong to the calculated collinear order, which may well not be the real one, and another order would have others.", "The spins are turned slightly, with all the electrons free to relax, and the energy is mapped on E = −Σ J e·e over pairs of unit vectors, so a positive J favours parallel spins.", "The Curie–Weiss temperature is much rougher than an ordering temperature, and can have the wrong sign where couplings compete.", "A coupling's neighbours are the number of such pairs that an atom of its first site has, on average.", "An element's sites are numbered as they come in the structure.", "The remaining notes are on the crystal's structure and ground state.", "Without a U, r²SCAN can turn an insulating oxide or halide with moments into a metal.", "r²SCAN can give a metal moments that are too large, or that the real one lacks, and can choose the wrong order."], "caution": "Some of these results are doubtful; see the notes after them.", "structure": {"origin_choice": 2, "cell": {"a": 10.372}, "sites": [["Ag", "16c", 0, 0, 0], ["Zn", "16d", 0.5, 0.5, 0.5], ["F", "8a", 0.125, 0.125, 0.125], ["F", "48f", 0.4193, 0.125, 0.125]], "relaxed_in": "r²SCAN", "starting_structure": "a calculated one from the Alexandria database"}, "values": {"curie_temperature_K": 119, "mean_field_temperature_K": 180, "curie_weiss_temperature_K": 180, "model_keeps_the_order": true, "magnon_bandwidth_meV": 255, "spin_wave_stiffness_meV_Å2": 429, "exchange_stiffness_pJ_per_m": 1.2, "mean_spins_with_what_they_induce_μB": {"Ag": 0.5}, "chief_couplings": [{"pair": "Ag–Ag", "distance_Å": 3.67, "neighbours": 6, "J_meV": 7.71}, {"pair": "Ag–Ag", "distance_Å": 6.35, "neighbours": 12, "J_meV": -0.18}, {"pair": "Ag–Ag", "distance_Å": 7.33, "neighbours": 6, "J_meV": 0.4}, {"pair": "Ag–Ag", "distance_Å": 7.33, "neighbours": 6, "J_meV": 0.05}]}, "ground_state": {"method": "r²SCAN", "program": "dft", "energy_above_hull_meV_per_atom": 11, "magnetic_order": "ferromagnetic"}, "notes_on_the_results": {"notes": ["An oxide or a halide without a gap is often a false metal, whose couplings can be far from the real crystal's.", "In this calculation it is a metal. The moment on F1 (0.19 μB) counts as induced, and not as a spin. Induced moments are by Hirshfeld's partitioning. Divalent silver is like divalent copper, for which KCuF₃ came out over four times too warm, and it has hardly been tested here.", "All of one atom's couplings add up to: Ag +46.4 meV. The model fades them out between 12 and 24 Å, and each sum is of the faded ones, though the chief couplings are given whole.", "In the model this order is stable against every small turn, so no spiral, canting or other order lies lower.", "Moments this small change their size as they turn, which the model leaves out, so the temperatures may be wrong by a factor of two or more.", "The magnons are from linear spin-wave theory without anisotropy. The higher magnons would be broadened by the electrons' spin flips. The model holds these small moments at a fixed size, so its magnons may be far off.", "The response is on a k-mesh of 343 points, with a smearing of 0.1 eV.", "A metal's distant couplings converge slowly. In our test on 142 metals of up to 16 atoms, by the force theorem, a k-mesh 1.5 times as fine, with the couplings faded out by 36 Å, changed the mean-field temperature by a median 1%. It changed those stiffnesses and magnon speeds that we would give as values by a median 3%, and one in ten by over 14%, and it reversed the order's stability against small turns in 9 of the metals.", "The remaining notes are on the crystal's structure and ground state.", "The Ag ions lie on a symmetry axis and, by a rough count from the net moment, may have their d level partly filled, and no run started from a Jahn–Teller distortion that alternates from ion to ion. So r²SCAN could have missed a gap that needs such a distortion, or an order of the orbitals or charges.", "The ground state's Fermi level lies below a gap of about 2.7 eV, with 2 holes between them for every 22 atoms."]}, "run_times": {"this_property": ["r²SCAN single point (22 atoms, 4×4×4 k-mesh, spin-polarised, light settings): 11 s on 4 vCPUs (AMD EPYC).", "r²SCAN single point with exchange couplings (22 atoms, 7×7×7 k-mesh, spin-polarised): 5.5 min on 8 vCPUs (Intel Xeon).", "UppASD, classical Heisenberg Monte Carlo temperature scan with the model's ground state and spin waves (4 spins and 1,564 couplings per cell, supercells of some thousands of spins): 2.3 min on 2 vCPUs (AMD EPYC).", "Together these used 49 vCPU-minutes."]}}